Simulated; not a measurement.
{"formula": "V5Mn6Al", "space_group": "Immm", "property": "electric field gradients and quadrupole couplings", "method": {"name": "r²SCAN", "program": "dft", "known_error": "In our tests on 74 crystals, none a known magnet or with a U, 83 quadrupole couplings lay typically 10% from the measured ones, but small ones can be far off, and in four salts with nearly degenerate d orbitals Fe's Mössbauer splittings were mostly 1.6 to 3 times too large."}, "notes": ["The gradients are for atoms at rest. Vzz is the tensor's principal value of largest size. A coupling is the size of eQVzz/h, for the isotope's tabulated quadrupole moment Q (Stone, IAEA, INDC(NDS)-0833, 2021). A site's number counts its element's sites in the structure's order.", "The gradients are those of the magnetic state, whose order, uneven filling of the orbitals or slight distortion can give a site a gradient or an asymmetry that the structure's symmetry forbids. Where it makes a site's atoms differ, the largest is given. An NQR line leaves out the hyperfine field of that order, which would split it.", "The remaining notes are on the crystal's structure and ground state.", "r²SCAN can give a metal moments that are too large, or that the real one lacks, and can choose the wrong order.", "r²SCAN's large moments on V made several metals' volumes over 5% too large in our tests."], "caution": "Some of these results are doubtful; see the notes after them.", "values": {"sites": {"V1": {"Vzz_1e21_V_per_m2": 1.3, "asymmetry": 0.7, "isotope": "51V", "quadrupole_coupling_size_MHz": 1.63, "highest_NQR_line_MHz": 0.332}, "V2": {"Vzz_1e21_V_per_m2": 0.3, "asymmetry": 0.54, "isotope": "51V", "quadrupole_coupling_size_MHz": 0.374, "highest_NQR_line_MHz": 0.078}, "V3": {"Vzz_1e21_V_per_m2": null}, "Mn1": {"Vzz_1e21_V_per_m2": 0.78, "asymmetry": 0.35, "isotope": "55Mn", "quadrupole_coupling_size_MHz": 6.25, "highest_NQR_line_MHz": 1.83}, "Mn2": {"Vzz_1e21_V_per_m2": 0.65, "asymmetry": 0.14, "isotope": "55Mn", "quadrupole_coupling_size_MHz": 5.15, "highest_NQR_line_MHz": 1.54}, "Al": {"Vzz_1e21_V_per_m2": 0.26, "asymmetry": 0.09, "Vzz_axis": "along b", "isotope": "27Al", "quadrupole_coupling_size_MHz": 0.926, "highest_NQR_line_MHz": 0.277}}}, "structure": {"cell": {"a": 4.221, "b": 5.979, "c": 12.67}, "sites": [["V", "2a", 0, 0, 0], ["V", "4i", 0, 0, 0.339], ["V", "4j", 0.5, 0, 0.1681], ["Mn", "4h", 0, 0.2571, 0.5], ["Mn", "8l", 0, 0.2476, 0.1683], ["Al", "2d", 0.5, 0, 0.5]], "relaxed_in": "r²SCAN", "starting_structure": "a calculated one from the Alexandria database"}, "ground_state": {"method": "r²SCAN", "program": "dft", "energy_above_hull_meV_per_atom": 0, "magnetic_order": "ferrimagnetic"}, "notes_on_the_results": {"notes": ["In 10²¹ V/m², Vzz comes out as −0.06 (asymmetry 0.98) at V3. That isn't given as a value, since it changes much with the k-points.", "By Löwdin's projections, Al's p orbital along the axis of Vzz holds 0.98 electrons, and the two across it 1.00 each on average. These counts move charge from anions to cations, so they compare only between sites with like neighbours, and to about 0.03 electron. In our tests an imbalance of under 0.2 electron followed the gradient poorly.", "At V1, V2, Mn1 and Mn2, a coarser mesh of k-points may change the gradient by up to a quarter, or by 0.04 × 10²¹ V/m² where it is small.", "Where the asymmetry is near 1, Vzz's sign and axis say little."]}, "run_times": {"this_property": ["r²SCAN single point with electric field gradients, 2 runs (12 atoms, spin-polarised): 30 s (540 k-points) and 57 s (1,125 k-points) on 16 vCPUs (AMD EPYC).", "r²SCAN single point (12 atoms, 540 k-points, spin-polarised): 35 s on 16 vCPUs (AMD EPYC).", "Together these used 33 vCPU-minutes."]}}